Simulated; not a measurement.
{"material": "Pnma SrNbO₃(010) on Pnma SrRuO₃(010)", "family": "joints between two conductors", "design": {"substrate": "SrRuO3", "film": "SrNbO3", "fit": 1}, "method": "One abrupt interface between two stoichiometric slabs in vacuum, at 0 K, with the film strained to the substrate. Indices are on the axes of each space group's standard setting. Each crystal was relaxed beforehand in r²SCAN+rVV10 in VASP. The learned potential PET-MAD ranked its faces and endings, and with D3 chose the arrangement, and but for magnetic metals and some other magnets set the film's thinning and inner displacements and each slab's far face, which DFT holds as they are. r²SCAN+rVV10 in our DFT code (PAW, 480 eV, dipole correction) relaxed up to 6 Å on each side of the interface, and the same atoms of each slab alone, for up to three pairs of endings. The values are those of the pair with the highest work of separation less the cost of its two cuts, which is the potential's less what the bare slabs gain in DFT.", "check_against_measurements": {"summary": "The works were compared with published values for 30 pairs. The 6 pairs of solid elements, whose values rest on estimated surface energies, were 0.27 J/m² off (root mean square), but the 24 of a metal on a carbide, nitride or boride, mostly measured as liquid drops and then raised by 28% (the median by which the solid metals' calculated surface energies exceed their liquids' measured surface tensions), were 1.3 J/m² too high on average, and their differences hardly beat predicting none (1.15 against 1.26 J/m²). The work functions of 41 faces, nearly all of elements, were 0.31 eV off, and 0.11 eV too low on average. Works between other compounds, and the distance, are unchecked. About a fifth of the library was added after this comparison: most of its magnets, ordered alloys and semimetals, every crystal of over 24 atoms, and those with Pr, Nd or a noble gas.", "properties": {"work of separation": {"bar": "missed, with an error in a change of 1.18 J/m², against a bar of 0.45 and 1.44 for predicting no change", "least_change_taken_as_resolved": "1.45 J/m²"}, "contact potential": {"bar": "missed, with an error in a change of 0.41 eV, against a bar of 0.30 and 0.82 for predicting no change", "least_change_taken_as_resolved": "0.45 eV"}}}, "warnings": ["SrNbO₃ is taken to have no magnetic order, and so has no spin here, whether or not r²SCAN would give it a moment.", "Nothing tests how far the two crystals would react in time, or whether this interface could be grown. Other faces, endings or oxygen contents can give very different values."], "substrate": {"formula": "SrRuO3", "space_group": "Pnma", "lattice_lengths_A": [5.531, 7.848, 5.568], "face": "(010)", "cells_in_the_ending": 1, "outer_planes_before_relaxing": "Ru₂O₂, O₂ at 0.5 Å, Sr₂O₂ at 2.2 Å", "on_the_relaxed_bare_face": "each element's outermost atom lies at a depth of 0.0 Å for O, 0.3 Å for Ru and 2.1 Å for Sr", "bare_work_function_eV": 4.78}, "film": {"formula": "SrNbO3", "space_group": "Pnma", "lattice_lengths_A": [5.676, 8.051, 5.684], "face": "(010)", "cells_in_the_ending": 1, "outer_planes_before_relaxing": "Sr₂O₂, Nb₂O₄ at 2.0 Å", "on_the_relaxed_bare_face": "each element's outermost atom lies at a depth of 0.0 Å for O, 0.0 Å for Sr and 2.0 Å for Nb", "note": "The lattice lengths are the unstrained crystal's, and the bare levels the strained film's.", "bare_work_function_eV": 2.44}, "fit": "1 cell of SrNbO₃(010) on 1 of SrRuO₃(010), with [100] along [100], in 30.8 Å² and 60 atoms; the film is strained by −2.0% and −2.5% in the plane and +1.8% along its normal", "values": {"work_of_separation_J_per_m2": 3.97, "shortest_distance_across_A": 2.1, "contact_potential_eV": -2.34}, "standard_errors": {}, "definitions": {"work_of_separation_J_per_m2": "The energy to part the interface into two relaxed slabs, with the film still strained.", "shortest_distance_across_A": "The shortest distance between an atom of the substrate and one of the film.", "contact_potential_eV": "The film's work function less the substrate's, on the bare faces that join."}, "search": ["the learned potential PET-MAD, with D3's dispersion, relaxed 64 placings of 4 pairs of endings, and has a work of separation of 4.06 J/m² for this one", "SrRuO₃ ends, before relaxing and in one cell of its face, in Ru₂O₂, O₂ at 0.5 Å, Sr₂O₂ at 2.2 Å", "SrNbO₃ ends, before relaxing and in one cell of its face, in Sr₂O₂, Nb₂O₄ at 2.0 Å", "in the search, ferromagnetic SrRuO₃ kept its bulk's structure throughout"], "other_endings": ["in the same DFT with SrRuO₃ ending in Sr₂O₂, Ru₂O₂ at 1.8 Å, O₂ at 2.2 Å and SrNbO₃ ending in Nb₂O₄, Sr₂O₂ at 2.1 Å, which ranks 0.57 J/m² behind: contact potential −0.26 eV and work of separation 3.36 J/m², with a bare work function of 2.08 eV for SrRuO₃, a bare work function of 1.81 eV for SrNbO₃ and Nb–O nearest across (its joined cell's furthest atom, of Sr, moved 0.23 Å)", "1 more pair of endings gave no result in DFT"], "bonding": "shortest distance across 2.10 Å (O–Ru, the film's atom first); contacts within 1.17 times their covalent radii and 0.7 Å of both atoms' shortest: O–Ru 6.5 per nm² at 2.10 Å, Sr–O 26.0 per nm² at 2.38–2.92 Å", "structure": {"cell_A": [[5.532, 0.0, 0.0], [0.0, 5.568, 0.0], [0.0, 0.0, 35.84]], "symbols": "Sr Sr O O O O Ru Ru O O Sr Sr O O O O Ru Ru O O Sr Sr O O O O Ru Ru O O O O Nb Nb O O Sr Sr O O O O Nb Nb O O Sr Sr O O O O Nb Nb O O Sr Sr O O", "substrate_atoms": 30, "positions_from_the_learned_potential_A": [[5.41, 2.77, 6.94], [2.64, 0.02, 6.94], [2.79, 3.09, 6.94], [0.02, 5.26, 6.94], [3.99, 1.23, 8.68], [1.22, 1.55, 8.68], [0.0, 0.0, 8.9], [2.77, 2.78, 8.9], [1.54, 4.34, 9.13], [4.31, 4.01, 9.13], [0.12, 2.8, 10.87], [2.89, 5.55, 10.87], [2.75, 2.48, 10.87], [5.51, 0.31, 10.87], [4.31, 4.01, 12.6], [1.54, 4.34, 12.6], [2.77, 2.78, 12.83], [0.0, 0.0, 12.83], [1.22, 1.55, 13.05], [3.99, 1.23, 13.05], [5.41, 2.77, 14.79], [2.64, 0.02, 14.79], [2.79, 3.09, 14.79], [0.02, 5.26, 14.79], [3.99, 1.23, 16.53], [1.22, 1.55, 16.53], [0.0, 0.0, 16.75], [2.77, 2.78, 16.75], [1.54, 4.34, 16.98], [4.31, 4.01, 16.98], [1.42, 1.4, 28.9], [4.18, 1.38, 28.9], [0.04, 0.01, 28.83], [2.81, 2.78, 28.83], [4.2, 4.17, 28.82], [1.43, 4.19, 28.81], [2.8, 5.56, 26.97], [0.03, 2.79, 26.97], [0.06, 0.07, 26.86], [2.83, 2.7, 26.86], [1.18, 3.91, 24.9], [3.95, 4.44, 24.9], [2.83, 2.79, 24.82], [0.07, 5.56, 24.82], [4.47, 1.64, 24.74], [1.71, 1.13, 24.74], [2.9, 5.57, 22.75], [0.14, 2.78, 22.75], [0.05, 5.43, 22.79], [2.81, 2.91, 22.79], [1.63, 1.2, 20.93], [4.4, 1.58, 20.93], [0.06, 0.0, 20.7], [2.83, 2.78, 20.7], [3.99, 4.38, 20.69], [1.23, 3.96, 20.69], [2.88, 0.01, 18.48], [0.11, 2.77, 18.47], [0.05, 0.17, 18.8], [2.81, 2.61, 18.8]], "relaxed_positions_A": [[5.41, 2.77, 6.94], [2.64, 0.02, 6.94], [2.79, 3.09, 6.94], [0.02, 5.26, 6.94], [3.99, 1.23, 8.68], [1.22, 1.55, 8.68], [0.0, 0.0, 8.9], [2.77, 2.78, 8.9], [1.54, 4.34, 9.13], [4.31, 4.01, 9.13], [0.12, 2.8, 10.87], [2.89, 5.55, 10.87], [2.75, 2.48, 10.87], [5.51, 0.31, 10.87], [4.32, 4.01, 12.59], [1.55, 4.34, 12.59], [2.77, 2.78, 12.8], [0.0, 0.01, 12.8], [1.23, 1.55, 13.06], [3.99, 1.23, 13.06], [5.42, 2.77, 14.74], [2.65, 0.02, 14.74], [2.8, 3.12, 14.77], [0.03, 5.23, 14.77], [4.01, 1.24, 16.58], [1.24, 1.54, 16.58], [0.01, -0.0, 16.72], [2.78, 2.79, 16.72], [1.51, 4.29, 17.0], [4.27, 4.06, 17.0], [1.41, 1.4, 28.91], [4.18, 1.39, 28.91], [0.04, 0.01, 28.84], [2.8, 2.78, 28.84], [4.19, 4.17, 28.83], [1.43, 4.19, 28.82], [2.79, 5.57, 26.98], [0.03, 2.79, 26.98], [0.06, 0.07, 26.87], [2.83, 2.7, 26.87], [1.18, 3.91, 24.92], [3.94, 4.44, 24.92], [2.83, 2.79, 24.83], [0.06, 5.56, 24.83], [4.47, 1.65, 24.75], [1.7, 1.14, 24.76], [2.89, 5.57, 22.76], [0.12, 2.79, 22.76], [0.04, 5.43, 22.79], [2.81, 2.92, 22.79], [1.64, 1.19, 20.93], [4.4, 1.59, 20.93], [0.06, 0.0, 20.7], [2.82, 2.78, 20.7], [3.99, 4.39, 20.7], [1.22, 3.96, 20.7], [2.86, 0.02, 18.48], [0.09, 2.77, 18.47], [0.04, 0.18, 18.8], [2.81, 2.61, 18.8]], "largest_force_eV_per_A": 0.075}, "run_times": ["structure search with the learned potential PET-MAD and D3 (60 atoms): 207 s on 16 vCPUs (AMD EPYC).", "r²SCAN+rVV10 relaxation of a slab in our DFT code, 3 runs (30 to 60 atoms): 50 to 258 s each on 16 vCPUs (AMD EPYC).", "r²SCAN+rVV10 single point of a slab in our DFT code, 4 runs (30 to 60 atoms): 48 to 774 s each on 16 vCPUs (AMD EPYC).", "r²SCAN+rVV10 single point of a slab in our DFT code, 2 runs (30 atoms): 49 to 82 s each on 16 vCPUs (Intel Xeon).", "r²SCAN+rVV10 relaxation of a slab in our DFT code, 6 runs (30 to 60 atoms): 140 to 5,629 s each on 16 vCPUs (AMD EPYC, Intel Xeon).", "a step, with no result: 3,152 s on 16 vCPUs (AMD EPYC)."]}